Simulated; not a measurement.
{"step": "HCOOH* → COOH* + H*", "face": "Mo(110)", "about": "Part of a network of reactions for the thermal atomic layer deposition of Mo on itself. The slab was cut from the crystal at rev-vdW-DF2's lattice (a = 3.149 Å), and is 6.7 Å thick, with its lowest 50% of atoms held. In rev-vdW-DF2's tests of this slab with Cl, CO and an adatom, a finer k-mesh than the energies' moved an energy of adsorption by up to 0.03 eV (1.5%), a wider cell (where the site was the same) by 0.02 eV (0.8%), and more held layers by 0.02 eV (0.9%), where the percentages are of those energies' mean size. ", "method": "Plane-wave PAW DFT in our DFT code. rev-vdW-DF2 made the structures and vibrations, from starts that learned potentials proposed, and r²SCAN+rVV10, optB88-vdW and RPBE are single points on those structures. optB88-vdW is close kin to rev-vdW-DF2, so their agreement shows little, and RPBE has no dispersion, so it binds large fragments too weakly. A star marks what is adsorbed. Each fragment is alone in its cell on a clean face, where a film that grows is crowded and rough. Energies are electronic, with no zero-point energy unless they say so. The slab is Mo64, with its lowest 32 atoms held, in a cell of 1.12 nm² by 22.5 Å, with a dipole correction. Its k-mesh is 2×2 shifted for structures and 3×3 for energies, which are extrapolated from a Gaussian smearing of 0.2 eV. Each energy had a search for lower electronic states. rev-vdW-DF2's also tested for a magnet, and the other methods have spin only where it found one. Wavenumbers are with the slab held still, so by the reduced mass the stretch of a bond to one of its atoms is too low, by up to about half where that atom is much the lighter. Reactants and products are each at their lowest found, and apart, from runs that aren't among those timed here. Free molecules and solids were relaxed in rev-vdW-DF2 too, in cells and meshes of their own, and each method has one cutoff for them and the slab. Atoms count as bonded within 1.22 times the sum of their covalent radii plus 0.1 Å, and hollows of different stacking aren't told apart.", "search": "The learned potential PET-MAD began 18 scans and 40 guesses with the bonds half made, and refined the lowest, which it also tried at 24 other places. Another learned potential climbed from 32 copies of the lowest tops. DFT tried 1 of the lowest paths, and a lower one may exist. Moves between sites and conformers are taken to be faster than the step. One calculator jumped between all these structures, which is the likely cause of any warning on its trajectory's energy.", "known_errors": ["Against 15 barriers of small molecules on Ru, Rh, Ir and NiAl, derived from measurements (three are those of functionals that match molecular beams, one of them RPBE), the mean absolute error was 0.41 eV (46% of the mean size) in rev-vdW-DF2, 0.50 (55%) in r²SCAN+rVV10, 0.35 (39%) in optB88-vdW and 0.16 (18%) in RPBE. On average rev-vdW-DF2 put the 7 from the gas 0.56 eV (77%) too low, the 5 splittings on the surface 0.29 eV (31%) too low and the 3 recombinations 0.28 eV (22%) too high. In rev-vdW-DF2, 29 differences between them of over 0.2 eV (0.87 on average) were 58% off, and 86% had the right sign. So rev-vdW-DF2 missed our pass mark (0.2 eV and 25%, with differences under 50% off and 85% right in sign). RPBE met it. Trends between faces are barely tested. No measured case had a halogen, a precursor or a large ligand, or was on Mo or a silicide.", "A random 162 steps were searched again on PET-MAD alone, about three times as hard and from another seed. In rev-vdW-DF2 its top was over 0.1 eV lower (about 14% of a typical barrier) in 24, and that much higher in 11. Only 10 of the lower ones were converged saddles that lead to the products, and those were at most 0.5 eV lower.", "As a test of the program alone, VASP made r²SCAN+rVV10 single points on the same structures for 1099 steps of smaller fragments without spin. Its barriers differed from our DFT code's by a mean 0.004 eV (0.6% of their mean size), and by at most 0.03."], "outcome": "The top is a saddle that was converged on DFT's forces, with a negative curvature along its mode. DFT relaxations from its two sides gave the structures before and after it. Those could stop at 0.05 eV/Å, so either may be a shelf and no true minimum.", "top_above_the_reactants_eV": {"rev-vdW-DF2": 0.42, "r²SCAN+rVV10": 0.41, "optB88-vdW": 0.49, "RPBE": 0.29, "range": "0.20 eV, 50% of their mean size (0.08 eV without RPBE)"}, "top_above_the_free_molecule_eV": {"rev-vdW-DF2": -1.27, "r²SCAN+rVV10": -1.53, "optB88-vdW": -1.23, "RPBE": -0.38, "range": "1.15 eV, 104% of their mean size (0.30 eV without RPBE)", "signs": "agree"}, "reaction_energy_eV": {"rev-vdW-DF2": -0.42, "r²SCAN+rVV10": -0.53, "optB88-vdW": -0.34, "RPBE": -0.51, "range": "0.19 eV, 42% of their mean size (0.19 eV without RPBE)", "signs": "agree"}, "rates": {"about": "By transition-state theory, at kT/h over the highest in free energy of the top and the two sides, with no tunnelling, diffusion or count of equivalent paths. Where two fragments meet, a constant is per site, and is to be multiplied by both coverages. The adsorbate's atoms vibrate harmonically on a rigid slab, with imaginary modes and those under 50 cm⁻¹ raised to that, which understates the entropy of what is loosely bound.", "°C": [200, 300, 400], "forward": {"rev-vdW-DF2_zero_point_change_to_the_top_eV": -0.14, "rev-vdW-DF2_prefactor_over_the_top_at_300_°C_per_s": "1.8e+13", "log10_rate_constant_per_s": {"rev-vdW-DF2": [10.2, 10.8, 11.2], "r²SCAN+rVV10": [10.3, 10.9, 11.3], "optB88-vdW": [9.4, 10.1, 10.7], "RPBE": [11.6, 12.0, 12.2], "range": [2.2, 1.9, 1.5], "range_without_RPBE": [0.9, 0.8, 0.6]}}, "backward": {"rev-vdW-DF2_zero_point_change_to_the_top_eV": 0.0, "rev-vdW-DF2_prefactor_over_the_top_at_300_°C_per_s": "6.8e+12", "log10_rate_constant_per_s": {"rev-vdW-DF2": [3.8, 5.4, 6.6], "r²SCAN+rVV10": [2.8, 4.6, 5.9], "optB88-vdW": [3.9, 5.5, 6.6], "RPBE": [4.4, 5.9, 6.9], "range": [1.6, 1.3, 1.0], "range_without_RPBE": [1.1, 0.9, 0.7]}}, "from_the_gas": {"about": "Of an ideal gas that is trapped at every collision, and then either leaves or takes this step, on 15 sites a nm².", "collisions_per_site_and_s_at_10_Pa": [12000.0, 11000.0, 10000.0], "log10_chance_per_collision": {"rev-vdW-DF2": [0.0, 0.0, 0.0], "r²SCAN+rVV10": [0.0, 0.0, 0.0], "optB88-vdW": [0.0, 0.0, 0.0], "RPBE": [-0.1, -0.4, -0.8], "range": [0.1, 0.4, 0.8], "range_without_RPBE": [0.0, 0.0, 0.0]}}}, "in_rev-vdW-DF2": {"apart": {"HCOOH*": "O to 2 Mo; C to 1 Mo; O to 1 Mo", "H*": "H to 3 Mo", "COOH*": "O to 3 Mo; C to 3 Mo"}, "along_the_path": {"before": {"eV_against_the_top_on_the_structures_mesh": -0.37, "parting_C2–H3_Å": 1.1, "bonded": "O to 2 Mo; C to 1 Mo; O to 1 Mo"}, "top": {"eV_against_the_top_on_the_structures_mesh": 0.0, "parting_C2–H3_Å": 1.4, "bonded": "O to 2 Mo; C to 2 Mo; H to 1 Mo"}, "after": {"eV_against_the_top_on_the_structures_mesh": -0.85, "parting_C2–H3_Å": 3.14, "bonded": "O to 2 Mo; C to 3 Mo; H to 3 Mo"}}, "at_the_top": {"bonds_to_the_slab_Å": {"O1–Mo(s)": [2.2, 2.22], "C2–Mo(s)": [2.14, 2.59], "H3–Mo(s)": [1.83]}, "own_bonds_Å": {"O1–C2": 1.36, "C2–H3": 1.4, "C2–O4": 1.36, "O4–H5": 0.98}, "bader_charge_e": -0.96, "bader_charges_e": {"O1": -1.12, "C2": 0.79, "H3": -0.11, "O4": -1.07, "H5": 0.57}, "work_function_eV": {"clean": 4.84, "with_it": 4.5}, "d_band_centre_of_the_bonded_atoms_when_clean_eV": -0.21, "largest_move_of_a_slab_atom_Å": 0.12, "wavenumbers_cm-1": "483i 95 154 233 246 351 396 507 646 843 970 1126 1277 1667 3540", "structure_Å": "O1 0.00 0.00 1.73; C2 1.35 0.17 1.76; H3 1.51 1.57 1.75; O4 1.94 -0.28 2.91; H5 1.22 -0.61 3.49; Mo(s) 0.21 -1.39 0.04; Mo(s) -0.83 1.21 0.07; Mo(s) 2.10 1.23 0.06"}}, "notes": ["No barrier was sought between the gas and its adsorbed state."], "run_times": ["a search for a fragment's poses with the learned potential PET-MAD (69 atoms): 295 s on 16 vCPUs (AMD EPYC).", "a search for a step's saddles with the learned potential PET-MAD (69 atoms): 465 s on 16 vCPUs (AMD EPYC).", "rev-vdW-DF2 search for a saddle and its ends in our DFT code, with the learned potential PET-MAD choosing the steps (69 atoms): 433 s on 16 vCPUs (AMD EPYC).", "rev-vdW-DF2 relaxation of a slab in our DFT code (64 atoms): 29 s on 16 vCPUs (AMD EPYC).", "rev-vdW-DF2 single point on a slab in our DFT code, with a search for lower electronic states, 3 runs (64 to 69 atoms): 19 to 356 s each on 16 vCPUs (AMD EPYC).", "r²SCAN+rVV10 single point on a slab in our DFT code, with a search for lower electronic states, 2 runs (64 to 69 atoms): 123 to 132 s each on 16 vCPUs (AMD EPYC).", "optB88-vdW single point on a slab in our DFT code, with a search for lower electronic states, 2 runs (64 to 69 atoms): 37 to 61 s each on 16 vCPUs (AMD EPYC).", "RPBE single point on a slab in our DFT code, with a search for lower electronic states, 2 runs (64 to 69 atoms): 32 to 54 s each on 16 vCPUs (AMD EPYC).", "searches for saddles and their ends with a learned potential, and not DFT (69 atoms): 17 s on one shared H100.", "rev-vdW-DF2 force constants of an adsorbate by finite differences in our DFT code (69 atoms): 526 s on 16 vCPUs (AMD EPYC)."]}